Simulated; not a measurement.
{"material": "amorphous SiO₂/largely crystalline HfO₂ with an oxide layer of 50% Al and 50% Ca, at 3.6×10¹⁴ cations/cm²", "family": "thinner and thicker dipole layers between amorphous silica and largely crystalline hafnia", "design": {"dopant": "Al", "codopant": "Ca", "share": 50, "cations": 4}, "added_cations_1e14_per_cm2": {"Al": 1.81, "Ca": 1.81}, "method": "Learned potentials made this structure. NEP89 quenched the two films, and PET-MAD relaxed them, and then, with every mass set to 25 u, melted the middle of the stack at 5000 K, held it at 3200 K for 4.5 ps, cooled it to 1400 K in 9 ps and then to 100 K, and relaxed it. r²SCAN at 500 eV (PAW, Γ point, dipole correction) then relaxed it for up to 12 steps, towards 0.12 eV/Å. Atoms tagged 0 stayed where the potentials put them, and those tagged 2 moved as one body. The undoped stacks' and crystalline oxides' values were calculated beforehand in the DFT code, with the same PAW files. A threshold shift is the vacuum step of a blank, which is the same stack with a layer of HfO₂, less this stack's. The blank's layer has as many cations as this one. What HSE06 adds to the blank is taken from a blank with eight. No cell was tested for whether bonds still join the silica to the hafnia.", "check_against_measurements": "At this dose the method failed its check. With La, Al and Y, mean shifts from the blank were 0.165 V off, where predicting no shift gives 0.166, though the three came out in the measured order. From the stack with no layer, which wasn't the check's zero, they were 0.05 V off. The measured values were interpolated or scaled from other doses, and the other elements and quantities are unchecked at this one. Measured with Al alone, in other stacks: +40 mV for each 10¹⁴/cm² (Suarez-Segovia et al., IEEE Electron Device Letters), and +0.12 V for 0.56 nm of its oxide (Zheng et al., IEEE Transactions on Electron Devices, 2022). No measured shift was compared for Ca.", "limits": "There is no silicon channel, gate metal or fixed charge, and the layer was put at the interface by hand. The potentials have no explicit long-range electrostatics. PET-MAD's energies favour large dipoles more than r²SCAN's do, so it probably exaggerates differences between layers. The slab's free faces can set its gap. The melt's height is fixed by an assumed volume for each oxide, which the added thickness mostly repeats.", "note": "This is one small glass. Its step scatters from glass to glass by 0.6 to 1.2 V, depending on the layer, so only the mean of many is a prediction. A state's shares are as the DFT code divides it among the atoms, and another division would give other shares.", "zero_of_the_shifts": "The blank only adds HfO₂ to HfO₂, which should shift nothing, yet its vacuum step lies 0.21 ± 0.05 V from that of the stack with no layer, for an unknown cause. So the zero of these shifts is unsure by about that much, and those from the blank were mostly more negative than the measured ones.", "threshold_shift_of_all_cells_V": {"mean": -0.305, "standard_error": 0.076, "cells": 128, "mean_from_the_stack_with_no_layer": -0.091}, "r2SCAN": {"vacuum_step_hafnia_less_silica_eV": 1.484, "slab_gap_eV": 2.469, "highest_filled_state_shares": {"O": 0.95, "Si": 0.0, "Hf": 0.05, "Al": 0.0, "Ca": 0.0}, "lowest_empty_state_shares": {"O": 0.62, "Si": 0.38, "Hf": 0.0, "Al": 0.0, "Ca": 0.0}, "threshold_shift_V": -2.732, "largest_force_left_eV_per_angstrom": 0.715, "dopants": {"Al": {"effective_coordination_number": 4.22, "oxygen_bond_angstrom": 1.801, "share_of_its_oxygens_on_Si": 0.5, "share_of_its_oxygens_on_Hf": 0.75}, "Ca": {"effective_coordination_number": 3.38, "oxygen_bond_angstrom": 2.226, "share_of_its_oxygens_on_Si": 0.57, "share_of_its_oxygens_on_Hf": 0.43}}, "Si_O_Si_bridges": 42, "oxygens_on_one_Si": 11, "O_O_bonds": 0}, "structure_from_the_learned_potentials": {"cell_angstrom": [10.5, 10.5, 28.0], "elements": "O O O O O O O O O O Si O O Si O Si O Si Si Si O O Si O Si Si O O O O O O O O O Si Si Si Si O O O O Si Si Si Si O O O O O O Si O Si Si Si O Si Si O O O Si O O O O O O O Hf O O Hf O O O Hf Hf O Hf O Hf Hf Hf Hf O Hf O O Hf O O O Hf Hf Hf O O O O O O O O O O O O Hf Hf O Hf Hf O O O Hf O O Hf O O O O O Hf O O O O O O Hf O O Hf O O O O Hf O Al Ca O Al Ca O O O", "tags": "000000101001100110010111001110000001011111110011010100101011101010111111111211222211112211212122112222211112221211221211111121212122122122112222111111111", "positions_angstrom": [[5.554, 1.892, 6.46], [6.562, 4.452, 5.952], [10.26, 9.547, 7.898], [0.335, 1.472, 9.016], [4.855, 10.169, 7.825], [3.696, 0.195, 5.484], [6.544, 4.779, 13.202], [0.95, 10.071, 5.571], [0.983, 8.954, 14.949], [6.982, 8.707, 7.926], [5.445, 3.518, 6.754], [0.602, 6.458, 15.018], [2.725, 0.27, 14.256], [2.313, 3.588, 6.388], [0.058, 5.784, 8.163], [3.212, 7.898, 9.526], [1.865, 5.762, 12.532], [0.138, 5.9, 6.549], [1.889, 1.726, 8.62], [1.875, 10.207, 15.499], [4.656, 7.613, 8.73], [1.915, 7.321, 8.773], [10.356, 7.829, 14.504], [8.05, 3.428, 9.471], [2.177, 0.62, 5.944], [10.296, 10.442, 9.226], [5.91, 7.239, 12.292], [9.482, 2.061, 11.319], [6.295, 3.952, 16.172], [8.821, 9.131, 5.867], [3.919, 3.954, 6.297], [5.776, 3.847, 8.344], [0.394, 7.495, 6.199], [2.238, 0.575, 7.553], [6.264, 9.827, 5.684], [3.814, 0.133, 10.364], [7.304, 8.705, 6.312], [2.833, 1.286, 12.996], [1.036, 6.087, 9.407], [10.433, 7.707, 12.861], [8.657, 0.668, 9.212], [6.537, 5.35, 10.537], [2.863, 9.46, 9.766], [2.979, 5.708, 11.352], [7.601, 5.665, 6.394], [6.919, 4.729, 9.148], [8.314, 0.854, 14.506], [3.871, 0.375, 11.964], [7.612, 5.646, 8.017], [4.323, 5.06, 11.919], [9.173, 5.46, 5.948], [8.854, 0.848, 16.084], [2.057, 3.175, 7.936], [10.387, 9.056, 6.355], [10.455, 10.128, 10.804], [5.102, 0.3, 6.34], [5.893, 5.686, 12.059], [5.566, 8.991, 8.69], [2.214, 5.092, 10.019], [10.358, 0.823, 12.047], [8.767, 2.104, 9.912], [7.103, 7.134, 5.858], [3.324, 7.252, 10.982], [1.957, 2.213, 5.522], [0.246, 6.214, 12.302], [1.336, 4.87, 6.038], [5.346, 9.845, 10.149], [9.915, 5.068, 13.018], [1.384, 1.266, 12.208], [0.077, 6.374, 10.67], [3.071, 1.477, 9.744], [7.163, 10.417, 13.969], [4.848, 2.857, 17.25], [8.688, 4.583, 15.507], [8.09, 6.884, 18.848], [1.308, 7.132, 20.984], [3.262, 4.131, 16.64], [1.006, 3.729, 15.164], [8.308, 5.767, 22.459], [10.058, 4.467, 22.088], [4.811, 1.883, 20.986], [4.811, 5.764, 22.456], [9.981, 4.986, 18.488], [6.402, 1.57, 16.951], [1.53, 2.84, 16.908], [8.258, 8.084, 17.094], [6.556, 9.716, 22.086], [6.561, 4.471, 22.086], [7.832, 2.434, 14.517], [6.593, 0.181, 18.379], [6.557, 8.244, 20.694], [10.061, 3.141, 17.381], [1.308, 1.882, 20.988], [1.443, 4.32, 18.426], [1.307, 8.572, 22.509], [8.306, 0.514, 22.463], [4.814, 8.122, 17.216], [10.059, 0.241, 18.184], [10.056, 9.718, 22.086], [3.059, 2.993, 20.702], [10.059, 2.994, 20.7], [8.305, 8.573, 22.506], [4.812, 3.324, 22.513], [8.31, 9.588, 18.584], [1.542, 6.832, 18.942], [4.805, 6.916, 18.848], [8.054, 4.248, 18.335], [4.805, 0.514, 22.458], [10.058, 8.243, 20.696], [3.058, 8.245, 20.696], [1.361, 9.517, 18.633], [8.308, 7.132, 20.981], [3.119, 5.476, 18.341], [10.077, 6.518, 17.318], [4.807, 7.132, 20.982], [3.06, 4.467, 22.088], [1.322, 1.595, 18.816], [1.309, 5.763, 22.457], [3.283, 1.628, 16.874], [6.552, 5.565, 18.356], [6.388, 6.796, 16.791], [4.887, 4.358, 18.616], [1.211, 7.891, 17.33], [3.103, 6.898, 16.853], [8.309, 3.324, 22.513], [10.07, 9.045, 17.083], [10.056, 5.715, 20.501], [8.335, 1.57, 18.721], [8.308, 1.881, 20.988], [4.694, 9.6, 18.558], [1.308, 3.321, 22.516], [3.051, 0.466, 20.502], [2.914, 9.442, 16.557], [3.058, 5.716, 20.502], [10.054, 0.465, 20.503], [2.975, 0.276, 18.403], [4.808, 8.572, 22.51], [6.556, 0.466, 20.502], [8.151, 2.728, 16.81], [6.516, 9.25, 16.839], [1.305, 0.513, 22.46], [6.56, 5.716, 20.499], [6.561, 2.994, 20.699], [3.057, 9.719, 22.087], [9.623, 0.558, 13.431], [10.24, 4.89, 14.776], [5.846, 9.343, 12.745], [8.876, 7.973, 15.091], [7.233, 4.117, 14.62], [2.94, 4.57, 14.39], [3.366, 2.7, 13.356], [4.785, 1.632, 18.926], [0.986, 0.77, 16.346]]}, "structure_after_r2SCAN": {"cell_angstrom": [10.5, 10.5, 28.0], "elements": "O O O O O O O O O O Si O O Si O Si O Si Si Si O O Si O Si Si O O O O O O O O O Si Si Si Si O O O O Si Si Si Si O O O O O O Si O Si Si Si O Si Si O O O Si O O O O O O O Hf O O Hf O O O Hf Hf O Hf O Hf Hf Hf Hf O Hf O O Hf O O O Hf Hf Hf O O O O O O O O O O O O Hf Hf O Hf Hf O O O Hf O O Hf O O O O O Hf O O O O O O Hf O O Hf O O O O Hf O Al Ca O Al Ca O O O", "tags": "000000101001100110010111001110000001011111110011010100101011101010111111111211222211112211212122112222211112221211221211111121212122122122112222111111111", "positions_angstrom": [[5.554, 1.892, 6.46], [6.562, 4.452, 5.952], [10.26, 9.547, 7.898], [0.335, 1.472, 9.016], [4.855, 10.169, 7.825], [3.696, 0.195, 5.484], [6.58, 4.265, 13.083], [0.95, 10.071, 5.571], [0.712, 8.815, 14.204], [6.982, 8.707, 7.926], [5.445, 3.518, 6.754], [0.766, 6.293, 14.812], [2.815, -0.194, 14.045], [2.313, 3.588, 6.388], [0.058, 5.784, 8.163], [3.233, 7.805, 9.625], [1.917, 5.356, 12.384], [0.138, 5.9, 6.549], [1.889, 1.726, 8.62], [1.797, 9.615, 15.126], [4.656, 7.613, 8.73], [1.845, 7.285, 8.97], [10.287, 7.481, 14.14], [8.033, 3.389, 9.472], [2.177, 0.62, 5.944], [10.296, 10.442, 9.226], [5.735, 6.804, 12.664], [9.587, 2.027, 11.299], [6.286, 3.274, 16.095], [8.821, 9.131, 5.867], [3.919, 3.954, 6.297], [5.776, 3.847, 8.344], [0.394, 7.495, 6.199], [2.238, 0.575, 7.553], [6.264, 9.827, 5.684], [3.866, 0.094, 10.359], [7.304, 8.705, 6.312], [2.918, 1.077, 13.04], [1.078, 5.885, 9.404], [10.345, 7.169, 12.527], [8.667, 0.636, 9.258], [6.583, 5.355, 10.55], [2.912, 9.369, 9.885], [3.08, 5.455, 11.26], [7.601, 5.665, 6.394], [6.919, 4.729, 9.148], [8.346, 0.338, 14.25], [3.978, 0.364, 11.931], [7.612, 5.646, 8.017], [4.386, 4.691, 11.745], [9.173, 5.46, 5.948], [8.814, 0.085, 15.806], [2.057, 3.175, 7.936], [10.387, 9.056, 6.355], [10.58, 10.078, 10.757], [5.102, 0.3, 6.34], [5.897, 5.337, 12.119], [5.566, 8.991, 8.69], [2.401, 4.976, 9.83], [10.478, 0.76, 11.983], [8.758, 2.08, 9.956], [7.103, 7.134, 5.858], [3.44, 7.041, 11.021], [1.957, 2.213, 5.522], [0.248, 5.635, 12.234], [1.336, 4.87, 6.038], [5.389, 9.833, 10.118], [9.996, 4.591, 13.145], [1.487, 1.23, 12.215], [0.023, 5.583, 10.603], [3.09, 1.417, 9.712], [7.293, 9.927, 13.513], [4.796, 2.007, 16.978], [8.603, 4.083, 15.443], [8.166, 5.954, 18.398], [1.289, 6.24, 20.619], [3.26, 3.31, 16.438], [0.959, 3.419, 15.18], [8.289, 4.875, 22.094], [10.039, 3.575, 21.723], [4.792, 0.991, 20.622], [4.792, 4.872, 22.091], [9.928, 4.124, 18.18], [6.346, 0.745, 16.584], [1.489, 2.094, 16.641], [8.171, 7.256, 16.672], [6.537, 8.824, 21.721], [6.542, 3.579, 21.722], [7.8, 1.885, 14.406], [6.532, -0.671, 17.996], [6.538, 7.352, 20.329], [10.01, 2.298, 17.115], [1.288, 0.99, 20.623], [1.409, 3.471, 18.205], [1.288, 7.68, 22.144], [8.287, -0.378, 22.098], [4.79, 7.225, 16.841], [10.041, -0.627, 17.79], [10.037, 8.826, 21.722], [3.04, 2.101, 20.337], [10.04, 2.102, 20.335], [8.286, 7.681, 22.141], [4.793, 2.432, 22.148], [8.264, 8.708, 18.123], [1.53, 6.011, 18.539], [4.798, 6.04, 18.464], [8.018, 3.335, 18.199], [4.786, -0.378, 22.093], [10.039, 7.351, 20.332], [3.039, 7.353, 20.331], [1.306, 8.673, 18.213], [8.289, 6.24, 20.616], [3.094, 4.616, 18.055], [10.181, 5.487, 16.796], [4.788, 6.24, 20.617], [3.04, 3.575, 21.724], [1.287, 0.74, 18.481], [1.29, 4.871, 22.092], [3.226, 0.796, 16.572], [6.528, 4.659, 17.975], [6.37, 5.975, 16.422], [4.861, 3.481, 18.374], [1.208, 7.006, 16.882], [3.128, 6.0, 16.423], [8.29, 2.432, 22.148], [10.069, 8.158, 16.617], [10.036, 4.823, 20.136], [8.274, 0.671, 18.38], [8.289, 0.989, 20.623], [4.621, 8.722, 18.121], [1.289, 2.429, 22.151], [3.032, -0.426, 20.137], [2.713, 8.583, 16.055], [3.039, 4.824, 20.137], [10.035, -0.427, 20.138], [2.907, -0.585, 18.06], [4.789, 7.68, 22.145], [6.536, -0.426, 20.137], [8.095, 1.936, 16.634], [6.437, 8.438, 16.382], [1.286, -0.379, 22.096], [6.541, 4.824, 20.134], [6.542, 2.102, 20.334], [3.038, 8.827, 21.722], [9.696, 0.339, 13.275], [10.208, 4.655, 14.967], [5.507, 8.92, 13.054], [8.779, 7.26, 14.68], [7.225, 3.581, 14.532], [2.829, 4.374, 14.472], [3.446, 2.403, 13.647], [4.781, 0.724, 18.565], [0.9, 0.103, 16.044]]}, "run_times": ["melt and quench of 2 cells with the learned potential PET-MAD, 64 runs (153 atoms): 3,004 to 7,152 s each on 4 vCPUs (AMD EPYC).", "r²SCAN relaxation, 128 runs (153 atoms): 80 to 699 s each on 16 vCPUs (AMD EPYC, Intel Xeon).", "HSE06 single point, 4 runs (153 atoms): 375 to 753 s each on 16 vCPUs (AMD EPYC, Intel Xeon)."]}